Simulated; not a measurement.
{"material": "IrSi on InP(001)", "family": "semiconductors under one contact", "design": {"semiconductor": "InP", "face": "(001)", "contact": "IrSi"}, "name": "IrSi on InP(001)", "semiconductor": "InP", "semiconductor_face": "(001)", "contact": "IrSi", "contact_structure": "MnP type", "contact_space_group": "Pnma", "spin": "none, so any magnetic order is left out", "terminating_element": null, "segregated_element": null, "method": "Periodic cells of alternating semiconductor and contact, each with two interfaces and its own orientation of the contact, which takes the strain. The learned potential PET-MAD chose each cell's endings and arrangement. Our DFT code then relaxed all but the semiconductor's middle in r²SCAN (PAW, 480 eV). A barrier joins r²SCAN's Fermi level to the bulk's HSE06 band edges through the electrostatic potential in that middle, with spin–orbit coupling in the valence edge. It and the interface energy are means of the cell's two interfaces. The interface energy is against the bulk semiconductor and the strained contact, whose strain energy is the learned potential's, at the chemical potentials given, which are in the middle of any range that is left free, and against the pure element for any added atoms. That with no reservoir has each cell at the potentials that favour it least, of those that the two crystals allow. A relaxation has settled once its forces are under 0.12 eV/Å and the next step promises under 0.03 eV, or once they are under 0.35 eV/Å and two steps have gained under 0.03 eV.", "check_against_measurements": {"summary": "The calculated electron barriers were compared with 84 published values, for cleanly laid metals and a few silicides on 16 semiconductors, and their difference between two semiconductors under one contact was 0.42 eV off (root mean square), or 0.38 eV without two partly finished cases. Diamond, SiC, GaN and ZnO were then set aside, as their barriers had been 0.6 to 1.2 eV off in separate checks of changing the contact, and on the other eleven it was 0.30 eV off, against 0.58 eV for predicting none, with barriers that were 0.16 eV too low on average, and nearly 0.4 eV on ZnS, ZnTe and CdTe. The difference between two contacts on one III–V crystal was worse than predicting none, and so was that between two nitrides or other such compounds on Si or Ge. On Ge, counting a later comparison, six of the seven contacts that were calculated under 0.35 eV measure 0.49 to 0.60. The ordered alloys, InAs, GaSb, AlSb, AlP, BP, BAs, BeTe, CdSe, the polar faces of CdS, compound contacts on any of these but Si and Ge, hole barriers, interface energies and the effect of changing the face are unchecked.", "properties": {"electron barrier": {"bar": "missed, with an error in a change of 0.42 eV, against a bar of 0.40 and 1.50 for predicting no change, once two partly finished cases are counted", "least_change_taken_as_resolved": "0.45 eV"}}, "failed": {"a barrier's change between two contacts on one III–V crystal": "an error in a change of 0.22 eV, against a bar of 0.40 and 0.17 for predicting no change", "a barrier's change between two nitrides or other such compounds on Si or Ge": "an error in a change of 0.36 eV, against a bar of 0.40 and 0.26 for predicting no change"}}, "notes": ["every interface is clean and at 0 K; the search lets the outer 3 to 4 Å of each crystal mix, which for a reactive metal can take up most or all of the contact, as that may be only 11 Å thick", "the search is short and can miss the lowest arrangement, and the barriers have no image lowering or band bending", "the k-mesh is shifted to leave out the zone's centre, so states at a band's very edge aren't sampled; a negative barrier means that the Fermi level lies in the band, and its size is rough", "VASP supplied the band edges' small steps from the k-mesh to the true extrema, and the spin–orbit shift"], "caution": "Some of these results are doubtful; see the notes after them.", "electron_barrier_eV": 0.3, "hole_barrier_eV": 1.04, "hse06_band_gap_eV": 1.34, "interface_energy_J_per_m2": 1.18, "interface_energy_with_no_reservoir_J_per_m2": 1.64, "values_are": "means over the cells", "cells_without_a_result": 0, "barrier_standard_error_eV": 0.07, "barrier_standard_error_is": "from the 0.14 eV by which such a contact's cells usually scatter", "chemical_potentials_against_the_elements_eV": {"In": -0.38, "P": -0.38, "Ir": -0.73, "Si": -0.73}, "cells": [{"contact_face": "(100)", "contact_strains_percent": [6.1, -3.3], "area_angstrom2": 104.6, "formula": "In48Ir50P57Si45", "electron_barrier_eV": 0.37, "hole_barrier_eV": 0.96, "interface_energy_J_per_m2": 1.16, "rough_electron_barriers_at_the_semiconductors_upper_and_lower_faces_from_the_field_in_its_middle_eV": [0.32, 0.43], "k_mesh": [4, 2, 1], "largest_force_eV_per_angstrom": 0.064, "relaxation_settled": true, "thickest_mixed_layer_angstrom": 0.0, "contact_atoms": 95, "contact_atoms_over_3.6_angstrom_from_the_semiconductors": 56, "structure_from_the_learned_potential": {"lattice_angstrom": [[4.174, 8.349, 0.0], [-8.349, 8.349, 0.0], [5.505, -1.254, 38.337]], "species": ["Si", "Si", "Si", "Si", "Si", "Si", "Si", "Si", "Si", "Si", "Ir", "Ir", "Ir", "Ir", "Ir", "Ir", "Ir", "Ir", "Ir", "Ir", "Si", "Si", "Si", "Si", "Si", "P", "P", "P", "P", "P", "P", "P", "In", "In", "In", "In", "In", "In", "P", "P", "P", "P", "P", "P", "In", "In", "In", "In", "In", "In", "P", "P", "P", "P", "P", "P", "In", "In", "In", "In", "In", "In", "P", "P", "P", "P", "P", "P", "In", "In", "In", "In", "In", "In", "P", "P", "P", "P", "P", "P", "In", "In", "In", "In", "In", "In", "P", "P", "P", "P", "P", "P", "In", "In", "In", "In", "In", "In", "P", "P", "P", "P", "P", "P", "In", "In", "In", "In", "In", "In", "P", "P", "P", "P", "P", "P", "In", "In", "In", "In", "In", "In", "P", "P", "P", "P", "P", "P", "P", "P", "Ir", "Ir", "Ir", "Ir", "Ir", "Ir", "Ir", "Ir", "Ir", "Ir", "Si", "Si", "Si", "Si", "Si", "Si", "Si", "Si", "Si", "Si", "Ir", "Ir", "Ir", "Ir", "Ir", "Ir", "Ir", "Ir", "Ir", "Ir", "Si", "Si", "Si", "Si", "Si", "Si", "Si", "Si", "Si", "Si", "Ir", "Ir", "Ir", "Ir", "Ir", "Ir", "Ir", "Ir", "Ir", "Ir", "Si", "Si", "Si", "Si", "Si", "Si", "Si", "Si", "Si", "Si", "Ir", "Ir", "Ir", "Ir", "Ir", "Ir", "Ir", "Ir", "Ir", "Ir"], "cartesian_positions_angstrom": [[-2.662, 11.056, -15.933], [-1.869, 7.715, -15.874], [-1.005, 4.37, -15.887], [-0.178, 1.001, -15.882], [-3.518, 14.376, -15.895], [-6.065, 11.82, -15.183], [0.7, 10.21, -15.139], [-4.381, 5.224, -15.152], [1.545, 6.836, -15.098], [-5.193, 8.636, -15.069], [-3.51, 7.222, -14.064], [-4.248, 10.747, -14.087], [-5.083, 13.757, -14.066], [-2.326, 12.908, -14.101], [-2.593, 3.904, -14.034], [0.182, 2.853, -14.064], [-0.712, 6.317, -14.016], [-1.503, 9.512, -14.035], [2.401, 8.881, -14.004], [-7.328, 7.991, -13.992], [1.041, 4.881, -13.338], [-0.582, 11.63, -13.308], [-5.675, 6.558, -13.152], [0.317, 8.314, -13.092], [-6.411, 9.987, -13.05], [-3.373, 9.116, -12.692], [-2.533, 5.746, -12.628], [-1.481, 2.398, -12.602], [3.514, 7.277, -12.603], [-3.879, 12.438, -12.449], [0.196, 6.412, -11.719], [-0.604, 10.094, -11.678], [-6.029, 6.264, -10.518], [-5.752, 10.36, -10.499], [2.46, 6.402, -10.367], [1.79, 10.443, -10.29], [-2.749, 10.346, -10.221], [-1.938, 6.205, -10.183], [-6.165, 12.539, -9.032], [-2.079, 12.557, -8.935], [-6.273, 8.322, -8.923], [2.073, 8.401, -8.819], [-2.099, 4.117, -8.781], [-2.17, 8.275, -8.76], [0.038, 0.04, -7.382], [0.117, 4.169, -7.454], [-0.04, 8.325, -7.352], [-0.068, 12.516, -7.362], [-4.273, 8.3, -7.322], [-4.152, 12.575, -7.416], [0.024, 2.119, -5.925], [0.011, 6.224, -5.924], [-0.006, 10.42, -5.909], [-4.187, 6.228, -5.872], [-4.176, 10.459, -5.94], [-4.178, 14.638, -5.918], [-6.262, 6.262, -4.428], [-6.262, 10.436, -4.428], [2.087, 6.262, -4.428], [-2.087, 2.087, -4.428], [-2.087, 6.262, -4.428], [-2.087, 10.436, -4.428], [-6.262, 8.349, -2.952], [2.087, 4.174, -2.952], [2.087, 8.349, -2.952], [-2.087, 4.174, -2.952], [-2.087, 8.349, -2.952], [-2.087, 12.524, -2.952], [0.0, 12.524, -1.476], [-4.174, 8.349, -1.476], [-4.174, 12.524, -1.476], [0.0, 0.0, -1.476], [0.0, 4.174, -1.476], [0.0, 8.349, -1.476], [-4.174, 6.262, 0.0], [-4.174, 10.436, 0.0], [-4.174, 14.611, 0.0], [0.0, 2.087, 0.0], [0.0, 6.262, 0.0], [0.0, 10.436, 0.0], [-2.087, 2.087, 1.476], [-2.087, 6.262, 1.476], [-2.087, 10.436, 1.476], [-2.087, 14.611, 1.476], [-6.262, 10.436, 1.476], [2.087, 6.262, 1.476], [-2.087, 4.174, 2.952], [-2.087, 8.349, 2.952], [-2.087, 12.524, 2.952], [-6.262, 8.349, 2.952], [2.087, 4.174, 2.952], [2.087, 8.349, 2.952], [0.0, 0.0, 4.428], [0.0, 4.174, 4.428], [0.0, 8.349, 4.428], [-4.174, 4.174, 4.428], [-4.174, 8.349, 4.428], [-4.174, 12.524, 4.428], [0.033, 2.084, 5.891], [-0.03, 6.262, 5.914], [-0.017, 10.435, 5.888], [-4.119, 6.274, 5.921], [-4.186, 10.432, 5.918], [-4.211, 14.601, 5.928], [-2.069, 14.678, 7.319], [-6.258, 10.429, 7.424], [2.024, 6.22, 7.421], [-2.081, 2.082, 7.302], [-2.06, 6.283, 7.476], [-2.096, 10.431, 7.372], [-2.031, 12.586, 8.771], [2.186, 8.374, 8.815], [-6.315, 8.315, 8.895], [1.877, 4.141, 8.926], [-2.091, 4.107, 8.87], [-2.015, 8.402, 8.947], [-4.197, 12.737, 10.07], [0.17, 8.624, 10.296], [-4.224, 8.455, 10.339], [-0.015, 12.222, 10.312], [-0.222, 3.377, 10.474], [-0.015, 0.523, 10.464], [-4.002, 10.696, 11.554], [-3.18, 6.22, 11.615], [-4.784, 14.728, 11.699], [-1.629, 13.88, 12.335], [0.198, 7.258, 12.452], [-0.439, 10.645, 12.46], [-6.293, 8.842, 12.608], [1.201, 3.975, 12.617], [-3.901, 4.45, 13.148], [-4.661, 7.334, 13.183], [4.085, 8.182, 13.253], [1.156, 9.213, 13.239], [1.946, 6.046, 13.282], [-0.972, 3.333, 13.28], [-5.497, 10.895, 13.317], [-2.617, 10.174, 13.323], [-3.656, 13.454, 13.361], [-1.821, 6.633, 13.36], [0.614, 1.935, 14.313], [-1.832, 12.111, 14.337], [-1.02, 8.676, 14.325], [-0.206, 5.271, 14.407], [-6.821, 6.941, 14.448], [-2.584, 2.822, 14.982], [-4.241, 9.525, 15.087], [2.393, 7.874, 15.105], [-5.16, 12.83, 15.17], [-3.463, 6.156, 15.182], [-0.114, 12.443, 15.99], [-5.161, 7.555, 16.022], [1.488, 5.85, 16.041], [0.665, 9.21, 16.026], [-6.02, 10.788, 16.051], [-7.986, 8.498, 16.05], [-2.111, 10.147, 16.064], [-1.291, 6.82, 16.089], [-0.434, 3.431, 16.076], [-2.946, 13.436, 16.111], [-4.682, 14.806, 17.039], [-1.379, 1.452, 17.037], [-2.159, 4.769, 17.03], [-3.004, 8.145, 17.063], [-3.87, 11.427, 17.062], [1.174, 3.945, 17.816], [0.321, 7.293, 17.82], [-0.52, 10.62, 17.821], [-5.521, 5.607, 17.834], [-6.36, 8.959, 17.824], [2.031, 5.963, 18.778], [1.191, 9.294, 18.769], [-3.812, 4.275, 18.753], [-4.651, 7.619, 18.779], [-5.485, 10.961, 18.805], [-3.511, 13.339, 18.823], [4.016, 8.324, 18.788], [-0.997, 3.316, 18.78], [-1.834, 6.649, 18.809], [-2.681, 9.99, 18.8], [-6.798, 6.993, 19.77], [0.713, 1.984, 19.766], [-0.114, 5.33, 19.751], [-0.959, 8.657, 19.75], [-1.8, 12.009, 19.759], [-5.15, 12.86, 20.547], [2.395, 7.839, 20.514], [-2.629, 2.824, 20.514], [-3.452, 6.148, 20.53], [-4.319, 9.482, 20.539], [1.487, 5.864, 21.524], [0.664, 9.147, 21.494], [-0.183, 12.491, 21.504], [-5.172, 7.454, 21.541], [-6.02, 10.836, 21.539], [-2.989, 13.487, 21.568], [-7.968, 8.45, 21.537], [-0.466, 3.475, 21.483], [-1.308, 6.786, 21.552], [-2.164, 10.113, 21.504]]}, "structure_relaxed_in_r2scan": {"lattice_angstrom": [[4.174, 8.349, 0.0], [-8.349, 8.349, 0.0], [5.507, -1.258, 38.334]], "species": ["Si", "Si", "Si", "Si", "Si", "Si", "Si", "Si", "Si", "Si", "Ir", "Ir", "Ir", "Ir", "Ir", "Ir", "Ir", "Ir", "Ir", "Ir", "Si", "Si", "Si", "Si", "Si", "P", "P", "P", "P", "P", "P", "P", "In", "In", "In", "In", "In", "In", "P", "P", "P", "P", "P", "P", "In", "In", "In", "In", "In", "In", "P", "P", "P", "P", "P", "P", "In", "In", "In", "In", "In", "In", "P", "P", "P", "P", "P", "P", "In", "In", "In", "In", "In", "In", "P", "P", "P", "P", "P", "P", "In", "In", "In", "In", "In", "In", "P", "P", "P", "P", "P", "P", "In", "In", "In", "In", "In", "In", "P", "P", "P", "P", "P", "P", "In", "In", "In", "In", "In", "In", "P", "P", "P", "P", "P", "P", "In", "In", "In", "In", "In", "In", "P", "P", "P", "P", "P", "P", "P", "P", "Ir", "Ir", "Ir", "Ir", "Ir", "Ir", "Ir", "Ir", "Ir", "Ir", "Si", "Si", "Si", "Si", "Si", "Si", "Si", "Si", "Si", "Si", "Ir", "Ir", "Ir", "Ir", "Ir", "Ir", "Ir", "Ir", "Ir", "Ir", "Si", "Si", "Si", "Si", "Si", "Si", "Si", "Si", "Si", "Si", "Ir", "Ir", "Ir", "Ir", "Ir", "Ir", "Ir", "Ir", "Ir", "Ir", "Si", "Si", "Si", "Si", "Si", "Si", "Si", "Si", "Si", "Si", "Ir", "Ir", "Ir", "Ir", "Ir", "Ir", "Ir", "Ir", "Ir", "Ir"], "cartesian_positions_angstrom": [[-2.672, 11.069, -15.921], [-1.879, 7.718, -15.883], [-1.018, 4.401, -15.89], [-0.172, 1.025, -15.914], [-3.534, 14.377, -15.903], [-6.046, 11.831, -15.178], [0.689, 10.217, -15.126], [-4.418, 5.241, -15.144], [1.531, 6.865, -15.098], [-5.179, 8.646, -15.071], [-3.482, 7.207, -14.068], [-4.222, 10.778, -14.042], [-5.088, 13.79, -14.069], [-2.318, 12.932, -14.072], [-2.594, 3.929, -14.011], [0.227, 2.839, -14.029], [-0.712, 6.352, -13.976], [-1.476, 9.464, -14.015], [2.431, 8.916, -13.998], [-7.301, 8.082, -13.977], [1.048, 4.893, -13.312], [-0.601, 11.627, -13.295], [-5.679, 6.596, -13.142], [0.363, 8.324, -13.044], [-6.357, 10.028, -12.984], [-3.396, 9.09, -12.725], [-2.563, 5.743, -12.607], [-1.476, 2.419, -12.611], [3.537, 7.306, -12.639], [-3.897, 12.495, -12.431], [0.207, 6.42, -11.695], [-0.637, 10.092, -11.664], [-6.005, 6.276, -10.505], [-5.766, 10.373, -10.422], [2.545, 6.369, -10.388], [1.807, 10.425, -10.272], [-2.831, 10.363, -10.212], [-1.938, 6.216, -10.155], [-6.195, 12.56, -9.017], [-2.052, 12.546, -8.948], [-6.293, 8.322, -8.9], [2.064, 8.36, -8.84], [-2.108, 4.115, -8.784], [-2.165, 8.299, -8.764], [0.022, 0.034, -7.379], [0.098, 4.17, -7.443], [-0.044, 8.32, -7.356], [-0.072, 12.515, -7.359], [-4.271, 8.294, -7.329], [-4.142, 12.575, -7.442], [0.016, 2.116, -5.912], [0.005, 6.227, -5.91], [-0.003, 10.42, -5.9], [-4.186, 6.226, -5.861], [-4.177, 10.46, -5.937], [-4.182, 14.63, -5.909], [-6.262, 6.262, -4.428], [-6.262, 10.436, -4.428], [2.087, 6.262, -4.428], [-2.087, 2.087, -4.428], [-2.087, 6.262, -4.428], [-2.087, 10.436, -4.428], [-6.262, 8.349, -2.952], [2.087, 4.174, -2.952], [2.087, 8.349, -2.952], [-2.087, 4.174, -2.952], [-2.087, 8.349, -2.952], [-2.087, 12.524, -2.952], [0.0, 12.524, -1.476], [-4.174, 8.349, -1.476], [-4.174, 12.524, -1.476], [0.0, 0.0, -1.476], [0.0, 4.174, -1.476], [0.0, 8.349, -1.476], [-4.174, 6.262, 0.0], [-4.174, 10.436, 0.0], [-4.174, 14.611, 0.0], [0.0, 2.087, 0.0], [0.0, 6.262, 0.0], [0.0, 10.436, 0.0], [-2.087, 2.087, 1.476], [-2.087, 6.262, 1.476], [-2.087, 10.436, 1.476], [-2.087, 14.611, 1.476], [-6.262, 10.436, 1.476], [2.087, 6.262, 1.476], [-2.087, 4.174, 2.952], [-2.087, 8.349, 2.952], [-2.087, 12.524, 2.952], [-6.262, 8.349, 2.952], [2.087, 4.174, 2.952], [2.087, 8.349, 2.952], [0.0, 0.0, 4.428], [0.0, 4.174, 4.428], [0.0, 8.349, 4.428], [-4.174, 4.174, 4.428], [-4.174, 8.349, 4.428], [-4.174, 12.524, 4.428], [0.034, 2.084, 5.891], [-0.023, 6.263, 5.908], [-0.018, 10.437, 5.888], [-4.119, 6.275, 5.917], [-4.175, 10.434, 5.917], [-4.211, 14.596, 5.926], [-2.065, 14.657, 7.313], [-6.247, 10.412, 7.417], [2.023, 6.233, 7.425], [-2.083, 2.064, 7.305], [-2.052, 6.288, 7.466], [-2.088, 10.432, 7.385], [-2.006, 12.582, 8.802], [2.13, 8.374, 8.832], [-6.35, 8.3, 8.881], [1.931, 4.137, 8.913], [-2.059, 4.104, 8.85], [-2.051, 8.399, 8.956], [-4.176, 12.766, 10.089], [0.111, 8.615, 10.33], [-4.266, 8.447, 10.324], [0.048, 12.365, 10.312], [-0.147, 3.388, 10.403], [-0.046, 0.51, 10.446], [-4.011, 10.694, 11.509], [-3.2, 6.255, 11.562], [-4.761, 14.748, 11.69], [-1.608, 13.884, 12.387], [0.205, 7.208, 12.469], [-0.501, 10.595, 12.416], [-6.329, 8.862, 12.568], [1.188, 3.953, 12.65], [-3.932, 4.343, 13.091], [-4.679, 7.374, 13.166], [4.042, 8.21, 13.274], [1.081, 9.214, 13.21], [1.959, 5.992, 13.254], [-0.949, 3.385, 13.292], [-5.502, 10.886, 13.283], [-2.64, 10.136, 13.278], [-3.629, 13.448, 13.368], [-1.856, 6.603, 13.325], [0.614, 1.95, 14.354], [-1.854, 12.052, 14.358], [-1.055, 8.646, 14.34], [-0.203, 5.317, 14.44], [-6.857, 6.956, 14.472], [-2.567, 2.838, 15.008], [-4.224, 9.552, 15.109], [2.398, 7.856, 15.136], [-5.13, 12.822, 15.188], [-3.451, 6.166, 15.177], [-0.106, 12.451, 15.954], [-5.146, 7.569, 15.976], [1.521, 5.836, 16.019], [0.689, 9.221, 15.98], [-6.01, 10.784, 16.031], [-7.978, 8.521, 16.05], [-2.093, 10.166, 16.048], [-1.275, 6.842, 16.076], [-0.423, 3.473, 16.07], [-2.918, 13.448, 16.101], [-4.671, 14.819, 17.042], [-1.376, 1.478, 17.03], [-2.169, 4.789, 17.036], [-3.009, 8.159, 17.052], [-3.863, 11.439, 17.075], [1.159, 3.957, 17.835], [0.316, 7.305, 17.828], [-0.526, 10.632, 17.831], [-5.523, 5.625, 17.849], [-6.369, 8.979, 17.841], [2.037, 5.985, 18.764], [1.202, 9.31, 18.757], [-3.806, 4.289, 18.741], [-4.649, 7.645, 18.762], [-5.475, 10.986, 18.805], [-3.513, 13.34, 18.825], [4.013, 8.324, 18.794], [-1.011, 3.299, 18.779], [-1.846, 6.654, 18.807], [-2.685, 9.972, 18.8], [-6.785, 6.997, 19.756], [0.723, 1.984, 19.764], [-0.115, 5.326, 19.735], [-0.944, 8.656, 19.743], [-1.79, 12.002, 19.741], [-5.137, 12.859, 20.55], [2.406, 7.834, 20.521], [-2.625, 2.811, 20.518], [-3.447, 6.14, 20.532], [-4.313, 9.488, 20.55], [1.48, 5.851, 21.51], [0.657, 9.125, 21.504], [-0.189, 12.474, 21.497], [-5.178, 7.448, 21.539], [-6.028, 10.837, 21.549], [-2.986, 13.513, 21.574], [-7.966, 8.449, 21.553], [-0.472, 3.485, 21.486], [-1.305, 6.774, 21.566], [-2.166, 10.147, 21.521]]}}, {"contact_face": "(101)", "contact_strains_percent": [-0.2, -3.8], "area_angstrom2": 104.6, "formula": "In49Ir64P51Si64", "electron_barrier_eV": 0.35, "hole_barrier_eV": 0.99, "interface_energy_J_per_m2": 1.07, "rough_electron_barriers_at_the_semiconductors_upper_and_lower_faces_from_the_field_in_its_middle_eV": [0.21, 0.48], "k_mesh": [4, 2, 1], "largest_force_eV_per_angstrom": 0.091, "relaxation_settled": true, "thickest_mixed_layer_angstrom": 0.0, "contact_atoms": 128, "contact_atoms_over_3.6_angstrom_from_the_semiconductors": 94, "structure_from_the_learned_potential": {"lattice_angstrom": [[8.349, 0.0, 0.0], [0.0, 12.523, 0.0], [0.252, 3.336, 41.668]], "species": ["Ir", "Ir", "Si", "Ir", "Ir", "Ir", "Ir", "Ir", "Si", "Si", "Ir", "Si", "Si", "Si", "Si", "Si", "Si", "Si", "Si", "Si", "Si", "Si", "Si", "Si", "Ir", "Ir", "Ir", "Ir", "Ir", "Ir", "Ir", "Ir", "P", "P", "P", "P", "P", "P", "P", "In", "In", "In", "In", "In", "In", "P", "P", "P", "P", "P", "P", "In", "In", "In", "In", "In", "In", "P", "P", "P", "P", "P", "P", "In", "In", "In", "In", "In", "In", "P", "P", "P", "P", "P", "P", "In", "In", "In", "In", "In", "In", "P", "P", "P", "P", "P", "P", "In", "In", "In", "In", "In", "In", "P", "P", "P", "P", "P", "P", "In", "In", "In", "In", "In", "In", "P", "P", "P", "P", "P", "P", "In", "In", "In", "In", "In", "In", "P", "P", "P", "P", "P", "P", "In", "In", "In", "In", "In", "In", "In", "P", "P", "Ir", "Ir", "Ir", "Ir", "Ir", "Ir", "Ir", "Ir", "Si", "Si", "Si", "Si", "Si", "Si", "Si", "Si", "Si", "Si", "Si", "Si", "Si", "Si", "Si", "Ir", "Si", "Ir", "Ir", "Ir", "Ir", "Ir", "Ir", "Ir", "Ir", "Ir", "Ir", "Ir", "Ir", "Ir", "Ir", "Ir", "Si", "Si", "Si", "Si", "Si", "Si", "Si", "Si", "Si", "Si", "Si", "Si", "Si", "Si", "Si", "Si", "Ir", "Ir", "Ir", "Ir", "Ir", "Ir", "Ir", "Ir", "Ir", "Ir", "Ir", "Ir", "Ir", "Ir", "Ir", "Ir", "Si", "Si", "Si", "Si", "Si", "Si", "Si", "Si", "Si", "Si", "Si", "Si", "Si", "Si", "Si", "Si", "Ir", "Ir", "Ir", "Ir", "Ir", "Ir", "Ir", "Ir"], "cartesian_positions_angstrom": [[1.483, 1.116, -16.238], [5.659, 2.871, -16.258], [7.432, 4.423, -15.97], [5.711, 6.014, -16.185], [1.409, 4.56, -16.178], [5.619, 9.145, -16.122], [5.613, 12.186, -16.154], [1.46, 7.635, -16.127], [7.445, 7.6, -15.852], [7.478, 10.697, -15.92], [1.589, 10.662, -16.093], [7.423, 1.248, -15.994], [3.799, 4.449, -15.595], [3.825, 1.279, -15.522], [3.809, 7.5, -15.462], [3.896, 10.677, -15.222], [1.937, 2.811, -14.599], [1.818, 6.032, -14.312], [2.04, 9.124, -14.22], [1.974, 12.286, -14.212], [6.612, 2.861, -13.97], [6.582, 9.178, -13.863], [6.746, 5.951, -13.848], [6.65, 12.306, -13.84], [0.098, 10.703, -13.723], [0.109, 1.336, -13.77], [4.252, 2.915, -13.782], [4.296, 5.892, -13.734], [0.128, 7.839, -13.5], [4.324, 0.009, -13.52], [4.321, 8.787, -13.491], [0.229, 4.188, -13.457], [2.796, 4.388, -12.576], [4.252, 10.648, -12.05], [8.322, 6.071, -11.926], [4.196, 1.614, -11.824], [4.195, 7.153, -11.774], [8.348, 2.434, -11.746], [0.01, 9.613, -11.682], [2.195, 10.362, -10.474], [6.211, 10.342, -10.377], [6.221, 6.363, -10.364], [2.129, 6.302, -10.367], [6.228, 2.094, -10.337], [2.129, 2.083, -10.344], [6.195, 4.224, -8.9], [2.064, 12.456, -8.927], [6.325, 12.481, -8.905], [2.097, 4.194, -8.849], [2.109, 8.364, -8.814], [6.265, 8.357, -8.755], [4.185, 12.496, -7.456], [4.156, 4.169, -7.357], [4.168, 8.327, -7.327], [0.024, 12.517, -7.392], [-0.026, 4.195, -7.422], [0.031, 8.384, -7.352], [4.177, 2.049, -5.928], [4.173, 6.239, -5.872], [4.175, 10.448, -5.906], [-0.003, 2.101, -5.929], [-0.0, 6.265, -5.91], [0.005, 10.46, -5.88], [6.262, 10.436, -4.428], [6.262, 2.087, -4.428], [6.262, 6.262, -4.428], [2.087, 10.436, -4.428], [2.087, 2.087, -4.428], [2.087, 6.262, -4.428], [6.262, 0.0, -2.952], [6.262, 4.174, -2.952], [6.262, 8.349, -2.952], [2.087, 0.0, -2.952], [2.087, 4.174, -2.952], [2.087, 8.349, -2.952], [0.0, 8.349, -1.476], [0.0, 12.524, -1.476], [0.0, 4.174, -1.476], [4.174, 8.349, -1.476], [4.174, 12.524, -1.476], [4.174, 4.174, -1.476], [0.0, 10.436, 0.0], [0.0, 2.087, 0.0], [0.0, 6.262, 0.0], [4.174, 10.436, 0.0], [4.174, 2.087, 0.0], [4.174, 6.262, 0.0], [2.087, 6.262, 1.476], [2.087, 10.436, 1.476], [2.087, 2.087, 1.476], [6.262, 6.262, 1.476], [6.262, 10.436, 1.476], [6.262, 2.087, 1.476], [2.087, 8.349, 2.952], [2.087, 0.0, 2.952], [2.087, 4.174, 2.952], [6.262, 8.349, 2.952], [6.262, 0.0, 2.952], [6.262, 4.174, 2.952], [4.174, 4.174, 4.428], [4.174, 8.349, 4.428], [4.174, 12.524, 4.428], [0.0, 4.174, 4.428], [0.0, 8.349, 4.428], [0.0, 0.0, 4.428], [4.18, 6.26, 5.919], [4.19, 10.428, 5.926], [4.16, 2.096, 5.867], [-0.044, 6.259, 5.966], [0.006, 10.431, 5.902], [0.031, 2.09, 5.883], [6.264, 2.112, 7.278], [6.199, 6.278, 7.502], [6.293, 10.444, 7.406], [2.106, 2.072, 7.371], [2.094, 6.252, 7.387], [2.08, 10.403, 7.385], [6.188, 0.08, 8.78], [2.123, 12.508, 8.854], [6.216, 4.085, 8.868], [6.226, 8.405, 8.946], [2.138, 8.33, 8.981], [2.166, 4.153, 8.964], [8.306, 0.219, 10.187], [8.299, 3.902, 10.338], [4.294, 3.302, 10.464], [8.311, 8.31, 10.45], [4.165, 0.071, 10.47], [4.229, 9.052, 10.534], [2.512, 6.145, 10.951], [5.798, 6.141, 11.573], [6.668, 10.854, 11.671], [8.363, 5.993, 12.581], [4.35, 10.912, 12.72], [4.19, 1.602, 12.715], [4.258, 7.571, 12.799], [4.261, 4.677, 12.802], [0.046, 2.975, 12.796], [0.031, 12.495, 12.785], [0.033, 9.519, 12.828], [1.955, 10.948, 12.906], [1.878, 1.479, 12.918], [1.864, 4.457, 13.071], [1.734, 7.816, 13.055], [6.515, 1.556, 13.31], [6.603, 4.544, 13.452], [6.71, 7.679, 13.422], [6.592, 10.902, 13.919], [4.66, 12.557, 14.472], [4.642, 9.238, 14.49], [4.668, 3.062, 14.559], [4.695, 6.143, 14.658], [1.052, 12.492, 14.996], [1.014, 3.004, 15.048], [1.074, 9.355, 15.045], [2.893, 10.946, 15.242], [1.045, 6.129, 14.96], [2.796, 7.698, 15.271], [7.06, 6.091, 15.3], [2.826, 4.571, 15.308], [2.853, 1.51, 15.299], [7.004, 0.18, 15.294], [6.99, 3.098, 15.327], [7.02, 9.107, 15.326], [4.762, 9.263, 16.982], [4.782, 12.5, 16.996], [4.766, 3.091, 17.052], [4.781, 6.146, 17.054], [0.631, 7.733, 17.048], [0.597, 10.921, 16.965], [0.626, 1.5, 17.038], [0.639, 4.593, 17.06], [6.57, 7.703, 17.279], [6.543, 10.887, 17.137], [6.564, 1.534, 17.282], [6.596, 4.608, 17.284], [2.947, 7.743, 17.75], [2.977, 10.892, 17.682], [2.949, 1.498, 17.745], [2.941, 4.608, 17.793], [1.049, 9.338, 18.76], [1.063, 12.438, 18.788], [1.061, 3.037, 18.827], [1.051, 6.184, 18.814], [5.776, 9.335, 19.242], [5.772, 12.439, 19.231], [5.782, 3.047, 19.308], [5.803, 6.18, 19.336], [3.388, 9.361, 19.491], [3.381, 12.433, 19.503], [3.393, 3.018, 19.551], [3.408, 6.191, 19.537], [7.555, 7.78, 19.527], [7.56, 10.899, 19.476], [7.565, 1.465, 19.512], [7.574, 4.593, 19.543], [1.171, 9.377, 21.23], [1.165, 12.45, 21.262], [1.168, 3.0, 21.278], [1.175, 6.184, 21.252], [5.344, 7.813, 21.272], [5.354, 10.935, 21.253], [5.357, 1.443, 21.256], [5.356, 4.568, 21.278], [2.93, 7.775, 21.461], [2.968, 10.9, 21.487], [2.977, 1.463, 21.516], [2.941, 4.604, 21.492], [7.704, 7.784, 21.987], [7.682, 10.914, 21.946], [7.675, 1.46, 21.966], [7.699, 4.597, 21.997], [5.806, 9.361, 23.024], [5.792, 12.453, 23.071], [5.786, 3.006, 23.048], [5.789, 6.191, 22.98], [2.152, 9.364, 23.511], [2.152, 12.459, 23.56], [2.185, 3.001, 23.526], [2.188, 6.178, 23.532], [8.126, 9.4, 23.731], [8.113, 12.462, 23.791], [8.117, 2.973, 23.764], [8.152, 6.186, 23.729], [3.932, 7.807, 23.719], [3.958, 10.904, 23.773], [3.963, 1.444, 23.776], [3.967, 4.588, 23.729]]}, "structure_relaxed_in_r2scan": {"lattice_angstrom": [[8.349, 0.0, 0.0], [0.0, 12.523, 0.0], [0.297, 3.297, 41.659]], "species": ["Ir", "Ir", "Si", "Ir", "Ir", "Ir", "Ir", "Ir", "Si", "Si", "Ir", "Si", "Si", "Si", "Si", "Si", "Si", "Si", "Si", "Si", "Si", "Si", "Si", "Si", "Ir", "Ir", "Ir", "Ir", "Ir", "Ir", "Ir", "Ir", "P", "P", "P", "P", "P", "P", "P", "In", "In", "In", "In", "In", "In", "P", "P", "P", "P", "P", "P", "In", "In", "In", "In", "In", "In", "P", "P", "P", "P", "P", "P", "In", "In", "In", "In", "In", "In", "P", "P", "P", "P", "P", "P", "In", "In", "In", "In", "In", "In", "P", "P", "P", "P", "P", "P", "In", "In", "In", "In", "In", "In", "P", "P", "P", "P", "P", "P", "In", "In", "In", "In", "In", "In", "P", "P", "P", "P", "P", "P", "In", "In", "In", "In", "In", "In", "P", "P", "P", "P", "P", "P", "In", "In", "In", "In", "In", "In", "In", "P", "P", "Ir", "Ir", "Ir", "Ir", "Ir", "Ir", "Ir", "Ir", "Si", "Si", "Si", "Si", "Si", "Si", "Si", "Si", "Si", "Si", "Si", "Si", "Si", "Si", "Si", "Ir", "Si", "Ir", "Ir", "Ir", "Ir", "Ir", "Ir", "Ir", "Ir", "Ir", "Ir", "Ir", "Ir", "Ir", "Ir", "Ir", "Si", "Si", "Si", "Si", "Si", "Si", "Si", "Si", "Si", "Si", "Si", "Si", "Si", "Si", "Si", "Si", "Ir", "Ir", "Ir", "Ir", "Ir", "Ir", "Ir", "Ir", "Ir", "Ir", "Ir", "Ir", "Ir", "Ir", "Ir", "Ir", "Si", "Si", "Si", "Si", "Si", "Si", "Si", "Si", "Si", "Si", "Si", "Si", "Si", "Si", "Si", "Si", "Ir", "Ir", "Ir", "Ir", "Ir", "Ir", "Ir", "Ir"], "cartesian_positions_angstrom": [[1.379, 1.032, -16.3], [5.544, 3.016, -16.331], [7.367, 4.467, -15.987], [5.614, 6.07, -16.174], [1.35, 4.661, -16.216], [5.532, 9.053, -16.082], [5.511, 12.108, -16.18], [1.417, 7.691, -16.075], [7.404, 7.589, -15.785], [7.376, 10.657, -15.901], [1.504, 10.646, -16.112], [7.269, 1.27, -16.12], [3.697, 4.477, -15.623], [3.774, 1.268, -15.561], [3.72, 7.513, -15.418], [3.788, 10.68, -15.291], [1.822, 2.795, -14.734], [1.745, 6.041, -14.306], [1.942, 9.204, -14.186], [1.878, 12.308, -14.178], [6.51, 2.844, -14.071], [6.484, 9.223, -13.859], [6.645, 5.901, -13.852], [6.55, 12.328, -13.938], [0.023, 10.75, -13.731], [0.01, 1.326, -13.859], [4.156, 2.914, -13.841], [4.198, 5.871, -13.715], [0.063, 7.92, -13.425], [4.238, 0.034, -13.514], [4.237, 8.726, -13.374], [0.14, 4.169, -13.547], [2.678, 4.315, -12.636], [4.246, 10.676, -12.093], [8.347, 6.057, -11.989], [4.252, 1.664, -11.841], [4.239, 7.07, -11.73], [8.384, 2.422, -11.816], [0.085, 9.652, -11.67], [2.234, 10.386, -10.426], [6.271, 10.383, -10.404], [6.293, 6.345, -10.313], [2.162, 6.258, -10.342], [6.297, 2.09, -10.372], [2.162, 2.109, -10.393], [6.227, 4.198, -8.898], [2.082, 12.5, -8.942], [6.338, 12.495, -8.918], [2.124, 4.172, -8.843], [2.125, 8.349, -8.831], [6.276, 8.383, -8.78], [4.198, 12.503, -7.466], [4.185, 4.165, -7.351], [4.182, 8.316, -7.33], [0.039, 12.516, -7.397], [-0.003, 4.188, -7.415], [0.041, 8.391, -7.357], [4.181, 2.047, -5.922], [4.178, 6.237, -5.868], [4.176, 10.448, -5.914], [-0.0, 2.095, -5.924], [0.001, 6.27, -5.913], [0.008, 10.462, -5.881], [6.262, 10.436, -4.428], [6.262, 2.087, -4.428], [6.262, 6.262, -4.428], [2.087, 10.436, -4.428], [2.087, 2.087, -4.428], [2.087, 6.262, -4.428], [6.262, 0.0, -2.952], [6.262, 4.174, -2.952], [6.262, 8.349, -2.952], [2.087, 0.0, -2.952], [2.087, 4.174, -2.952], [2.087, 8.349, -2.952], [0.0, 8.349, -1.476], [0.0, 12.524, -1.476], [0.0, 4.174, -1.476], [4.174, 8.349, -1.476], [4.174, 12.524, -1.476], [4.174, 4.174, -1.476], [0.0, 10.436, 0.0], [0.0, 2.087, 0.0], [0.0, 6.262, 0.0], [4.174, 10.436, 0.0], [4.174, 2.087, 0.0], [4.174, 6.262, 0.0], [2.087, 6.262, 1.476], [2.087, 10.436, 1.476], [2.087, 2.087, 1.476], [6.262, 6.262, 1.476], [6.262, 10.436, 1.476], [6.262, 2.087, 1.476], [2.087, 8.349, 2.952], [2.087, 0.0, 2.952], [2.087, 4.174, 2.952], [6.262, 8.349, 2.952], [6.262, 0.0, 2.952], [6.262, 4.174, 2.952], [4.174, 4.174, 4.428], [4.174, 8.349, 4.428], [4.174, 12.524, 4.428], [0.0, 4.174, 4.428], [0.0, 8.349, 4.428], [0.0, 0.0, 4.428], [4.188, 6.266, 5.912], [4.19, 10.437, 5.922], [4.173, 2.099, 5.871], [-0.044, 6.264, 5.972], [-0.006, 10.44, 5.896], [0.013, 2.09, 5.887], [6.261, 2.122, 7.32], [6.198, 6.305, 7.505], [6.29, 10.477, 7.411], [2.102, 2.102, 7.343], [2.106, 6.254, 7.379], [2.072, 10.446, 7.362], [6.208, 0.085, 8.833], [2.129, 12.551, 8.832], [6.202, 4.125, 8.884], [6.224, 8.44, 8.96], [2.136, 8.364, 8.929], [2.172, 4.161, 8.946], [8.351, 0.305, 10.226], [8.303, 3.957, 10.345], [4.292, 3.324, 10.481], [8.35, 8.524, 10.42], [4.144, 0.017, 10.474], [4.182, 9.003, 10.522], [2.45, 6.146, 11.038], [5.822, 6.205, 11.607], [6.704, 10.852, 11.688], [8.423, 5.915, 12.673], [4.34, 10.842, 12.729], [4.198, 1.547, 12.702], [4.223, 7.614, 12.817], [4.251, 4.703, 12.776], [0.025, 2.935, 12.786], [0.026, 12.434, 12.825], [0.033, 9.506, 12.881], [1.955, 10.907, 12.951], [1.87, 1.45, 12.906], [1.883, 4.39, 13.077], [1.72, 7.8, 13.12], [6.516, 1.537, 13.267], [6.584, 4.504, 13.41], [6.745, 7.649, 13.434], [6.613, 10.86, 13.932], [4.691, 12.53, 14.481], [4.635, 9.221, 14.552], [4.696, 3.042, 14.534], [4.705, 6.129, 14.667], [1.046, 12.503, 15.006], [1.011, 2.985, 15.023], [1.136, 9.323, 15.171], [2.913, 11.018, 15.259], [1.069, 6.057, 14.995], [2.814, 7.597, 15.31], [7.05, 6.03, 15.276], [2.859, 4.493, 15.311], [2.866, 1.521, 15.264], [6.98, 0.18, 15.297], [6.98, 3.08, 15.305], [7.066, 9.063, 15.382], [4.735, 9.128, 16.976], [4.755, 12.563, 16.99], [4.772, 3.095, 17.063], [4.8, 6.061, 17.085], [0.635, 7.536, 17.054], [0.555, 11.047, 16.925], [0.623, 1.528, 17.02], [0.642, 4.49, 17.067], [6.587, 7.631, 17.299], [6.474, 10.864, 17.099], [6.566, 1.535, 17.286], [6.624, 4.573, 17.333], [2.934, 7.662, 17.816], [2.971, 10.895, 17.657], [2.93, 1.492, 17.711], [2.94, 4.556, 17.808], [1.02, 9.326, 18.629], [1.059, 12.438, 18.782], [1.077, 2.992, 18.868], [1.041, 6.092, 18.866], [5.75, 9.324, 19.205], [5.742, 12.419, 19.19], [5.778, 2.99, 19.318], [5.862, 6.14, 19.425], [3.349, 9.391, 19.449], [3.355, 12.448, 19.494], [3.391, 2.932, 19.57], [3.439, 6.071, 19.588], [7.577, 7.836, 19.518], [7.535, 10.906, 19.432], [7.575, 1.402, 19.51], [7.603, 4.466, 19.597], [1.124, 9.386, 21.188], [1.124, 12.426, 21.259], [1.148, 2.92, 21.305], [1.156, 6.137, 21.268], [5.307, 7.909, 21.214], [5.326, 10.925, 21.223], [5.339, 1.343, 21.238], [5.361, 4.448, 21.297], [2.888, 7.759, 21.42], [2.94, 10.879, 21.458], [2.967, 1.409, 21.521], [2.925, 4.556, 21.507], [7.674, 7.802, 21.947], [7.641, 10.876, 21.892], [7.632, 1.375, 21.96], [7.702, 4.549, 22.105], [5.778, 9.364, 23.023], [5.78, 12.389, 23.08], [5.795, 2.922, 23.037], [5.716, 6.197, 22.892], [2.112, 9.366, 23.443], [2.106, 12.418, 23.544], [2.162, 2.921, 23.501], [2.201, 6.145, 23.572], [8.091, 9.424, 23.734], [8.073, 12.34, 23.804], [8.095, 2.798, 23.777], [8.141, 6.296, 23.718], [3.898, 7.866, 23.671], [3.924, 10.9, 23.763], [3.962, 1.356, 23.766], [3.967, 4.47, 23.721]]}}, {"contact_face": "(100)", "contact_strains_percent": [5.3, 1.4], "area_angstrom2": 87.1, "formula": "In40Ir56P48Si48", "electron_barrier_eV": 0.3, "hole_barrier_eV": 1.04, "interface_energy_J_per_m2": 1.35, "rough_electron_barriers_at_the_semiconductors_upper_and_lower_faces_from_the_field_in_its_middle_eV": [0.39, 0.2], "k_mesh": [4, 4, 1], "largest_force_eV_per_angstrom": 0.107, "relaxation_settled": true, "thickest_mixed_layer_angstrom": 0.0, "contact_atoms": 104, "contact_atoms_over_3.6_angstrom_from_the_semiconductors": 75, "structure_from_the_learned_potential": {"lattice_angstrom": [[4.174, 8.349, 0.0], [-8.349, 4.174, 0.0], [-1.461, -2.669, 42.91]], "species": ["Ir", "Ir", "Ir", "Ir", "Ir", "Ir", "Ir", "Ir", "Si", "Si", "Si", "Si", "Si", "Si", "Si", "Si", "Ir", "Ir", "Ir", "Ir", "Ir", "Ir", "Ir", "Ir", "P", "P", "P", "P", "P", "P", "P", "In", "In", "In", "In", "In", "P", "P", "P", "P", "P", "In", "In", "In", "In", "In", "P", "P", "P", "P", "P", "In", "In", "In", "In", "In", "P", "P", "P", "P", "P", "In", "In", "In", "In", "In", "P", "P", "P", "P", "P", "In", "In", "In", "In", "In", "P", "P", "P", "P", "P", "In", "In", "In", "In", "In", "P", "P", "P", "P", "P", "In", "In", "In", "In", "In", "P", "P", "P", "P", "P", "In", "In", "In", "In", "In", "P", "P", "P", "P", "P", "P", "Ir", "Ir", "Ir", "Ir", "Ir", "Ir", "Ir", "Ir", "Si", "Si", "Si", "Si", "Si", "Si", "Si", "Si", "Ir", "Ir", "Ir", "Ir", "Ir", "Ir", "Ir", "Ir", "Si", "Si", "Si", "Si", "Si", "Si", "Si", "Si", "Ir", "Ir", "Ir", "Ir", "Ir", "Ir", "Ir", "Ir", "Si", "Si", "Si", "Si", "Si", "Si", "Si", "Si", "Ir", "Ir", "Ir", "Ir", "Ir", "Ir", "Ir", "Ir", "Si", "Si", "Si", "Si", "Si", "Si", "Si", "Si", "Ir", "Ir", "Ir", "Ir", "Ir", "Ir", "Ir", "Ir", "Si", "Si", "Si", "Si", "Si", "Si", "Si", "Si"], "cartesian_positions_angstrom": [[-1.398, 9.478, -16.187], [-4.472, 8.454, -16.156], [0.733, 3.246, -16.15], [-2.401, 2.195, -16.149], [-5.164, 5.356, -16.06], [1.131, 7.375, -16.073], [0.028, 0.1, -16.037], [-2.083, 6.277, -15.965], [-6.267, 3.403, -15.176], [-0.015, 5.446, -15.16], [3.137, 6.473, -15.1], [-3.15, 4.371, -15.072], [0.466, 9.093, -14.558], [-5.736, 7.128, -14.471], [-0.578, 1.902, -14.467], [-2.565, 8.146, -14.444], [-1.382, 10.085, -13.458], [-4.498, 8.949, -13.425], [0.604, 3.687, -13.419], [-2.688, 2.528, -13.395], [-5.05, 4.747, -13.335], [-3.928, 12.207, -13.296], [0.986, 6.866, -13.313], [-1.794, 6.127, -13.141], [2.328, 8.672, -12.669], [-7.047, 5.756, -12.534], [-3.985, 6.712, -12.468], [-0.792, 8.066, -12.404], [-4.491, 3.071, -11.83], [0.089, 5.235, -11.781], [-4.064, 10.466, -11.7], [-2.286, 2.134, -10.596], [-2.25, 6.18, -10.379], [2.112, 6.306, -10.375], [-5.878, 6.275, -10.298], [-2.089, 10.412, -10.153], [2.008, 8.447, -8.954], [-2.1, 4.094, -8.92], [-2.065, 8.244, -8.844], [2.13, 4.192, -8.866], [-6.238, 4.226, -8.779], [0.019, 8.316, -7.364], [-4.145, 4.143, -7.34], [-4.165, 8.358, -7.353], [-0.065, 0.064, -7.426], [0.01, 4.155, -7.436], [-4.174, 2.053, -5.897], [-4.161, 6.254, -5.906], [-4.177, 10.48, -5.94], [-0.011, 2.108, -5.914], [0.006, 6.224, -5.922], [2.087, 6.262, -4.428], [-2.087, 2.087, -4.428], [-2.087, 6.262, -4.428], [-2.087, 10.436, -4.428], [-6.262, 6.262, -4.428], [2.087, 8.349, -2.952], [-2.087, 4.174, -2.952], [-2.087, 8.349, -2.952], [-6.262, 4.174, -2.952], [2.087, 4.174, -2.952], [-4.174, 8.349, -1.476], [0.0, 0.0, -1.476], [0.0, 4.174, -1.476], [0.0, 8.349, -1.476], [-4.174, 4.174, -1.476], [-4.174, 10.436, 0.0], [0.0, 2.087, 0.0], [0.0, 6.262, 0.0], [-4.174, 2.087, 0.0], [-4.174, 6.262, 0.0], [-2.087, 6.262, 1.476], [-2.087, 10.436, 1.476], [-6.262, 6.262, 1.476], [2.087, 6.262, 1.476], [-2.087, 2.087, 1.476], [-2.087, 8.349, 2.952], [-6.262, 4.174, 2.952], [2.087, 4.174, 2.952], [2.087, 8.349, 2.952], [-2.087, 4.174, 2.952], [0.0, 4.174, 4.428], [0.0, 8.349, 4.428], [-4.174, 4.174, 4.428], [-4.174, 8.349, 4.428], [0.0, 0.0, 4.428], [0.014, 6.255, 5.894], [-4.169, 2.094, 5.924], [-4.246, 6.257, 5.895], [-4.114, 10.446, 5.909], [-0.009, 2.08, 5.933], [-6.298, 6.249, 7.454], [2.137, 6.304, 7.327], [-2.096, 2.089, 7.415], [-2.131, 6.19, 7.278], [-2.052, 10.5, 7.45], [-2.085, 8.262, 8.711], [2.034, 4.259, 8.824], [2.125, 8.345, 8.888], [-2.156, 4.187, 8.886], [-6.17, 4.206, 8.996], [-0.03, 7.946, 10.18], [-4.159, 8.202, 10.176], [-0.067, 4.565, 10.267], [-8.337, 4.169, 10.434], [-4.061, 4.147, 10.611], [-3.782, 10.246, 11.582], [-0.492, 10.091, 11.66], [0.427, 2.404, 11.678], [-4.464, 6.331, 11.881], [-0.91, 6.297, 12.296], [2.234, 7.747, 12.644], [0.068, 8.26, 13.114], [-0.284, 4.215, 13.14], [-2.784, 7.133, 13.169], [-6.287, 6.324, 13.256], [-2.152, 10.359, 13.243], [-0.688, 1.177, 13.286], [-3.555, 2.938, 13.275], [-5.252, 9.879, 13.333], [-5.43, 4.175, 14.148], [-2.391, 4.951, 14.136], [-4.054, 11.602, 14.294], [0.911, 5.998, 14.29], [-4.904, 7.758, 14.819], [-2.711, 1.412, 14.884], [-1.702, 8.746, 14.997], [0.33, 2.589, 15.073], [0.342, 7.836, 15.861], [-2.891, 6.884, 15.875], [-5.957, 5.838, 15.932], [-0.505, 4.715, 15.92], [-0.704, 0.585, 15.984], [-2.36, 11.02, 15.974], [-3.519, 3.689, 15.978], [2.754, 5.723, 16.023], [-0.366, 10.061, 16.97], [-3.548, 9.075, 16.948], [-1.531, 2.775, 17.012], [1.624, 3.897, 17.002], [2.193, 7.484, 17.653], [-0.987, 6.443, 17.622], [-7.179, 4.368, 17.662], [-4.101, 5.417, 17.609], [0.149, 8.325, 18.595], [-3.006, 7.32, 18.607], [-0.883, 1.062, 18.657], [-6.117, 6.314, 18.637], [-3.367, 3.18, 18.72], [-2.254, 10.505, 18.686], [-0.264, 4.226, 18.673], [-5.409, 9.487, 18.727], [-5.378, 4.101, 19.701], [-4.304, 11.384, 19.698], [-2.279, 5.126, 19.681], [0.882, 6.134, 19.673], [-2.762, 1.447, 20.351], [-1.724, 8.765, 20.332], [0.359, 2.514, 20.348], [-4.855, 7.736, 20.352], [0.296, 7.888, 21.318], [-2.829, 6.856, 21.324], [-0.727, 0.584, 21.352], [-5.955, 5.818, 21.342], [-3.509, 3.662, 21.444], [-2.448, 10.99, 21.412], [-0.393, 4.714, 21.397], [2.765, 5.757, 21.432], [-0.428, 10.086, 22.392], [-3.551, 9.066, 22.39], [-1.477, 2.792, 22.401], [1.649, 3.855, 22.392], [2.185, 7.5, 23.054], [-0.955, 6.447, 23.052], [-7.215, 4.365, 23.057], [-4.091, 5.411, 23.061], [0.152, 8.362, 24.044], [-2.986, 7.327, 24.03], [-0.902, 1.076, 24.054], [-6.127, 6.296, 24.042], [-3.373, 3.204, 24.179], [-2.295, 10.494, 24.127], [-0.22, 4.24, 24.123], [-5.417, 9.476, 24.143], [-5.39, 4.078, 25.101], [-4.324, 11.384, 25.11], [-2.254, 5.107, 25.079], [0.897, 6.154, 25.086], [-2.769, 1.448, 25.768], [-1.723, 8.764, 25.754], [0.381, 2.494, 25.75], [-4.876, 7.735, 25.746]]}, "structure_relaxed_in_r2scan": {"lattice_angstrom": [[4.174, 8.349, 0.0], [-8.349, 4.174, 0.0], [-1.463, -2.661, 42.926]], "species": ["Ir", "Ir", "Ir", "Ir", "Ir", "Ir", "Ir", "Ir", "Si", "Si", "Si", "Si", "Si", "Si", "Si", "Si", "Ir", "Ir", "Ir", "Ir", "Ir", "Ir", "Ir", "Ir", "P", "P", "P", "P", "P", "P", "P", "In", "In", "In", "In", "In", "P", "P", "P", "P", "P", "In", "In", "In", "In", "In", "P", "P", "P", "P", "P", "In", "In", "In", "In", "In", "P", "P", "P", "P", "P", "In", "In", "In", "In", "In", "P", "P", "P", "P", "P", "In", "In", "In", "In", "In", "P", "P", "P", "P", "P", "In", "In", "In", "In", "In", "P", "P", "P", "P", "P", "In", "In", "In", "In", "In", "P", "P", "P", "P", "P", "In", "In", "In", "In", "In", "P", "P", "P", "P", "P", "P", "Ir", "Ir", "Ir", "Ir", "Ir", "Ir", "Ir", "Ir", "Si", "Si", "Si", "Si", "Si", "Si", "Si", "Si", "Ir", "Ir", "Ir", "Ir", "Ir", "Ir", "Ir", "Ir", "Si", "Si", "Si", "Si", "Si", "Si", "Si", "Si", "Ir", "Ir", "Ir", "Ir", "Ir", "Ir", "Ir", "Ir", "Si", "Si", "Si", "Si", "Si", "Si", "Si", "Si", "Ir", "Ir", "Ir", "Ir", "Ir", "Ir", "Ir", "Ir", "Si", "Si", "Si", "Si", "Si", "Si", "Si", "Si", "Ir", "Ir", "Ir", "Ir", "Ir", "Ir", "Ir", "Ir", "Si", "Si", "Si", "Si", "Si", "Si", "Si", "Si"], "cartesian_positions_angstrom": [[-1.422, 9.44, -16.191], [-4.475, 8.431, -16.146], [0.769, 3.237, -16.13], [-2.406, 2.172, -16.148], [-5.162, 5.332, -16.046], [1.151, 7.361, -16.054], [0.01, 0.093, -16.041], [-2.06, 6.248, -15.954], [-6.282, 3.387, -15.207], [0.012, 5.426, -15.195], [3.16, 6.459, -15.129], [-3.16, 4.343, -15.117], [0.451, 9.091, -14.579], [-5.727, 7.119, -14.448], [-0.57, 1.879, -14.492], [-2.604, 8.146, -14.454], [-1.386, 10.078, -13.477], [-4.508, 8.965, -13.393], [0.588, 3.638, -13.388], [-2.663, 2.505, -13.398], [-5.037, 4.788, -13.312], [-3.985, 12.122, -13.287], [0.946, 6.844, -13.301], [-1.918, 6.176, -13.09], [2.291, 8.642, -12.674], [-7.08, 5.684, -12.535], [-4.066, 6.756, -12.379], [-0.825, 8.066, -12.376], [-4.481, 3.071, -11.849], [0.084, 5.198, -11.765], [-4.109, 10.45, -11.631], [-2.318, 2.16, -10.581], [-2.085, 6.204, -10.358], [2.049, 6.333, -10.368], [-5.907, 6.33, -10.325], [-2.071, 10.414, -10.18], [2.007, 8.47, -8.956], [-2.097, 4.123, -8.903], [-2.056, 8.266, -8.835], [2.123, 4.23, -8.861], [-6.235, 4.239, -8.824], [0.019, 8.336, -7.356], [-4.163, 4.156, -7.356], [-4.163, 8.366, -7.355], [-0.044, 0.066, -7.443], [0.013, 4.163, -7.421], [-4.176, 2.074, -5.89], [-4.166, 6.261, -5.901], [-4.176, 10.488, -5.934], [-0.01, 2.105, -5.909], [0.008, 6.238, -5.911], [2.087, 6.262, -4.428], [-2.087, 2.087, -4.428], [-2.087, 6.262, -4.428], [-2.087, 10.436, -4.428], [-6.262, 6.262, -4.428], [2.087, 8.349, -2.952], [-2.087, 4.174, -2.952], [-2.087, 8.349, -2.952], [-6.262, 4.174, -2.952], [2.087, 4.174, -2.952], [-4.174, 8.349, -1.476], [0.0, 0.0, -1.476], [0.0, 4.174, -1.476], [0.0, 8.349, -1.476], [-4.174, 4.174, -1.476], [-4.174, 10.436, 0.0], [0.0, 2.087, 0.0], [0.0, 6.262, 0.0], [-4.174, 2.087, 0.0], [-4.174, 6.262, 0.0], [-2.087, 6.262, 1.476], [-2.087, 10.436, 1.476], [-6.262, 6.262, 1.476], [2.087, 6.262, 1.476], [-2.087, 2.087, 1.476], [-2.087, 8.349, 2.952], [-6.262, 4.174, 2.952], [2.087, 4.174, 2.952], [2.087, 8.349, 2.952], [-2.087, 4.174, 2.952], [0.0, 4.174, 4.428], [0.0, 8.349, 4.428], [-4.174, 4.174, 4.428], [-4.174, 8.349, 4.428], [0.0, 0.0, 4.428], [0.035, 6.253, 5.889], [-4.148, 2.089, 5.91], [-4.228, 6.262, 5.887], [-4.107, 10.439, 5.902], [0.004, 2.081, 5.926], [-6.279, 6.257, 7.448], [2.154, 6.282, 7.342], [-2.08, 2.083, 7.414], [-2.11, 6.174, 7.276], [-2.031, 10.472, 7.43], [-2.041, 8.24, 8.715], [2.093, 4.247, 8.865], [2.146, 8.332, 8.89], [-2.086, 4.181, 8.882], [-6.106, 4.189, 8.931], [-0.003, 7.968, 10.216], [-4.078, 8.229, 10.215], [-0.011, 4.58, 10.304], [-8.245, 4.217, 10.348], [-4.013, 4.145, 10.576], [-3.783, 10.318, 11.573], [-0.516, 10.146, 11.62], [0.436, 2.364, 11.678], [-4.503, 6.288, 11.849], [-0.934, 6.291, 12.264], [2.212, 7.818, 12.662], [0.041, 8.259, 13.085], [-0.327, 4.192, 13.127], [-2.836, 7.108, 13.132], [-6.265, 6.325, 13.275], [-2.144, 10.458, 13.217], [-0.719, 1.222, 13.332], [-3.57, 2.962, 13.278], [-5.329, 10.001, 13.291], [-5.422, 4.198, 14.177], [-2.417, 4.961, 14.146], [-4.065, 11.643, 14.308], [0.846, 6.004, 14.288], [-4.904, 7.703, 14.976], [-2.757, 1.446, 14.922], [-1.713, 8.793, 14.955], [0.293, 2.598, 15.112], [0.328, 7.843, 15.866], [-2.806, 6.898, 15.846], [-6.033, 5.811, 15.948], [-0.549, 4.72, 15.91], [-0.748, 0.573, 16.01], [-2.366, 11.042, 15.95], [-3.554, 3.701, 15.986], [2.735, 5.678, 15.966], [-0.386, 10.051, 16.968], [-3.545, 9.088, 16.924], [-1.559, 2.771, 17.02], [1.591, 3.892, 17.005], [2.188, 7.46, 17.668], [-0.983, 6.435, 17.656], [-7.21, 4.357, 17.7], [-4.119, 5.418, 17.645], [0.151, 8.338, 18.609], [-3.016, 7.334, 18.592], [-0.915, 1.081, 18.688], [-6.145, 6.329, 18.654], [-3.391, 3.176, 18.719], [-2.263, 10.504, 18.67], [-0.287, 4.222, 18.666], [-5.393, 9.483, 18.704], [-5.398, 4.112, 19.696], [-4.321, 11.393, 19.695], [-2.298, 5.134, 19.671], [0.882, 6.131, 19.664], [-2.778, 1.453, 20.388], [-1.735, 8.776, 20.354], [0.341, 2.526, 20.376], [-4.87, 7.748, 20.367], [0.287, 7.867, 21.339], [-2.838, 6.85, 21.326], [-0.727, 0.571, 21.384], [-5.962, 5.809, 21.363], [-3.526, 3.661, 21.444], [-2.455, 10.993, 21.406], [-0.406, 4.718, 21.396], [2.755, 5.773, 21.424], [-0.438, 10.075, 22.388], [-3.561, 9.062, 22.378], [-1.484, 2.787, 22.397], [1.643, 3.854, 22.376], [2.177, 7.506, 23.076], [-0.968, 6.446, 23.069], [-7.216, 4.361, 23.077], [-4.101, 5.4, 23.079], [0.134, 8.379, 24.066], [-3.014, 7.339, 24.041], [-0.901, 1.1, 24.088], [-6.136, 6.32, 24.065], [-3.387, 3.196, 24.193], [-2.3, 10.5, 24.137], [-0.222, 4.248, 24.135], [-5.428, 9.483, 24.145], [-5.404, 4.084, 25.097], [-4.331, 11.397, 25.094], [-2.265, 5.114, 25.06], [0.879, 6.172, 25.062], [-2.768, 1.445, 25.792], [-1.744, 8.758, 25.768], [0.38, 2.51, 25.76], [-4.893, 7.743, 25.755]]}}, {"contact_face": "(110)", "contact_strains_percent": [5.3, 2.7], "area_angstrom2": 87.1, "formula": "In41Ir44P46Si40", "electron_barrier_eV": 0.17, "hole_barrier_eV": 1.16, "interface_energy_J_per_m2": 1.14, "rough_electron_barriers_at_the_semiconductors_upper_and_lower_faces_from_the_field_in_its_middle_eV": [0.09, 0.26], "k_mesh": [4, 4, 1], "largest_force_eV_per_angstrom": 0.11, "relaxation_settled": true, "thickest_mixed_layer_angstrom": 0.0, "contact_atoms": 84, "contact_atoms_over_3.6_angstrom_from_the_semiconductors": 53, "structure_from_the_learned_potential": {"lattice_angstrom": [[4.174, 8.349, 0.0], [-8.349, 4.174, 0.0], [0.026, -2.627, 39.344]], "species": ["Si", "Si", "Ir", "Ir", "Ir", "Ir", "Si", "Si", "Si", "Si", "Ir", "Ir", "Ir", "Ir", "Si", "Si", "Si", "Si", "Ir", "Ir", "Ir", "Ir", "P", "P", "P", "P", "P", "P", "In", "In", "In", "In", "In", "P", "P", "P", "P", "P", "In", "In", "In", "In", "In", "P", "P", "P", "P", "P", "In", "In", "In", "In", "In", "P", "P", "P", "P", "P", "In", "In", "In", "In", "In", "P", "P", "P", "P", "P", "In", "In", "In", "In", "In", "P", "P", "P", "P", "P", "In", "In", "In", "In", "In", "P", "P", "P", "P", "P", "In", "In", "In", "In", "In", "P", "P", "P", "P", "P", "In", "In", "In", "In", "In", "In", "P", "P", "P", "P", "P", "Ir", "Ir", "Ir", "Ir", "Si", "Si", "Si", "Si", "Ir", "Ir", "Ir", "Ir", "Si", "Si", "Si", "Si", "Ir", "Ir", "Ir", "Ir", "Si", "Si", "Si", "Si", "Ir", "Ir", "Ir", "Ir", "Si", "Si", "Si", "Si", "Ir", "Ir", "Ir", "Ir", "Si", "Si", "Si", "Si", "Ir", "Ir", "Ir", "Ir", "Si", "Si", "Si", "Si", "Ir", "Ir", "Ir", "Ir", "Si", "Si", "Si", "Si", "Ir", "Ir", "Ir", "Ir", "Si", "Si"], "cartesian_positions_angstrom": [[-2.12, 10.938, -16.233], [-0.082, 4.626, -16.225], [-4.46, 4.246, -15.788], [-2.422, 8.246, -15.766], [1.772, 6.277, -15.7], [-0.294, 2.069, -15.615], [-4.862, 8.515, -15.22], [-2.701, 2.152, -15.173], [-3.317, 6.201, -14.84], [2.904, 8.259, -14.767], [-3.643, 10.48, -14.495], [0.4, 8.444, -14.41], [-5.854, 6.437, -14.405], [-1.604, 4.285, -14.305], [-5.941, 3.974, -13.848], [0.269, 5.848, -13.829], [-1.752, 9.352, -13.63], [0.463, 3.258, -13.384], [-4.074, 2.719, -13.312], [-5.923, 9.025, -13.14], [-8.059, 4.501, -13.104], [-1.85, 7.004, -13.046], [-4.557, 7.173, -12.474], [-2.734, 4.252, -12.312], [-4.24, 10.774, -12.202], [0.184, 7.881, -12.066], [0.07, 2.02, -11.562], [-0.04, 9.956, -11.304], [1.934, 6.237, -10.694], [-2.171, 6.285, -10.491], [-6.035, 6.325, -10.35], [-2.382, 10.364, -10.309], [-2.012, 2.106, -10.075], [2.08, 4.281, -8.922], [-6.221, 4.17, -8.906], [2.146, 8.19, -8.878], [-2.202, 8.271, -8.836], [-2.057, 4.301, -8.793], [0.005, 8.318, -7.452], [-4.18, 4.158, -7.367], [-4.252, 8.361, -7.344], [0.038, -0.007, -7.395], [0.05, 4.211, -7.362], [-4.168, 2.05, -5.935], [-4.197, 6.254, -5.9], [-4.161, 10.447, -5.891], [0.005, 2.092, -5.926], [0.003, 6.284, -5.894], [2.087, 6.262, -4.428], [-2.087, 2.087, -4.428], [-2.087, 6.262, -4.428], [-2.087, 10.436, -4.428], [-6.262, 6.262, -4.428], [2.087, 8.349, -2.952], [-2.087, 4.174, -2.952], [-2.087, 8.349, -2.952], [-6.262, 4.174, -2.952], [2.087, 4.174, -2.952], [-4.174, 8.349, -1.476], [0.0, 0.0, -1.476], [0.0, 4.174, -1.476], [0.0, 8.349, -1.476], [-4.174, 4.174, -1.476], [-4.174, 10.436, 0.0], [0.0, 2.087, 0.0], [0.0, 6.262, 0.0], [-4.174, 2.087, 0.0], [-4.174, 6.262, 0.0], [-2.087, 6.262, 1.476], [-2.087, 10.436, 1.476], [-6.262, 6.262, 1.476], [2.087, 6.262, 1.476], [-2.087, 2.087, 1.476], [-2.087, 8.349, 2.952], [-6.262, 4.174, 2.952], [2.087, 4.174, 2.952], [2.087, 8.349, 2.952], [-2.087, 4.174, 2.952], [0.0, 4.174, 4.428], [0.0, 8.349, 4.428], [-4.174, 4.174, 4.428], [-4.174, 8.349, 4.428], [0.0, 0.0, 4.428], [0.03, 6.237, 5.934], [-4.159, 2.083, 5.892], [-4.114, 6.264, 5.932], [-4.189, 10.433, 5.907], [-0.084, 2.111, 5.92], [-6.284, 6.316, 7.262], [2.104, 6.366, 7.422], [-2.152, 2.024, 7.466], [-2.022, 6.184, 7.448], [-2.074, 10.418, 7.334], [-6.578, 4.244, 8.642], [-5.998, 8.394, 8.767], [-1.676, 8.324, 8.806], [-2.376, 4.072, 8.951], [2.002, 8.346, 9.056], [-3.786, 8.33, 10.08], [-4.653, 4.289, 10.188], [4.115, 8.371, 10.437], [0.06, 8.348, 10.779], [1.309, 4.378, 11.008], [-1.561, 3.582, 11.319], [-3.383, 10.368, 11.541], [-4.198, 6.354, 11.638], [-1.338, 10.963, 12.058], [-0.302, 6.024, 12.131], [0.142, 1.858, 12.373], [-2.476, 5.425, 13.066], [-6.152, 7.278, 13.106], [-4.481, 11.565, 13.167], [0.078, 9.553, 13.179], [1.558, 7.661, 13.465], [-4.758, 5.437, 13.719], [-5.186, 9.4, 13.755], [-3.075, 3.234, 13.803], [0.686, 5.44, 14.318], [-1.333, 1.356, 14.356], [-5.629, 3.332, 14.359], [-3.645, 7.564, 14.549], [-1.747, 9.088, 14.681], [0.471, 2.961, 14.799], [-1.545, 6.45, 15.083], [-7.777, 4.302, 15.154], [-1.714, 3.901, 15.653], [0.33, 8.031, 15.627], [-3.811, 10.159, 15.715], [-5.933, 5.919, 15.762], [2.076, 6.146, 16.144], [-4.171, 4.038, 16.196], [-2.632, 1.734, 16.434], [-4.784, 8.024, 16.527], [3.189, 8.172, 17.04], [-3.012, 6.075, 17.045], [1.137, 4.046, 16.98], [-0.92, 10.279, 16.974], [-7.487, 5.599, 17.539], [-1.185, 7.72, 17.483], [-1.009, 4.963, 17.799], [-3.098, 11.192, 17.794], [-1.237, 2.403, 18.321], [-3.322, 8.643, 18.338], [0.818, 6.605, 18.307], [-5.447, 4.497, 18.33], [-5.809, 8.855, 18.85], [-3.714, 2.585, 18.818], [1.976, 8.637, 19.133], [-4.269, 6.533, 19.137], [-4.624, 10.866, 19.649], [-2.555, 4.616, 19.631], [-6.738, 6.748, 19.653], [-0.471, 8.834, 19.633], [-6.971, 4.152, 20.161], [-0.685, 6.254, 20.166], [-0.533, 3.497, 20.456], [-2.627, 9.739, 20.475], [-0.768, 0.89, 20.954], [-2.831, 7.173, 20.972], [1.328, 5.136, 20.989], [-4.957, 3.046, 20.955], [-5.316, 7.392, 21.513], [0.955, 9.449, 21.492], [2.529, 7.15, 21.828], [-3.806, 5.057, 21.76], [-4.153, 9.417, 22.307], [-2.03, 3.114, 22.271], [-6.283, 5.28, 22.268], [0.019, 7.344, 22.312], [-2.306, 11.056, 22.833], [-0.212, 4.756, 22.817]]}, "structure_relaxed_in_r2scan": {"lattice_angstrom": [[4.174, 8.349, 0.0], [-8.349, 4.174, 0.0], [-0.012, -2.759, 39.363]], "species": ["Si", "Si", "Ir", "Ir", "Ir", "Ir", "Si", "Si", "Si", "Si", "Ir", "Ir", "Ir", "Ir", "Si", "Si", "Si", "Si", "Ir", "Ir", "Ir", "Ir", "P", "P", "P", "P", "P", "P", "In", "In", "In", "In", "In", "P", "P", "P", "P", "P", "In", "In", "In", "In", "In", "P", "P", "P", "P", "P", "In", "In", "In", "In", "In", "P", "P", "P", "P", "P", "In", "In", "In", "In", "In", "P", "P", "P", "P", "P", "In", "In", "In", "In", "In", "P", "P", "P", "P", "P", "In", "In", "In", "In", "In", "P", "P", "P", "P", "P", "In", "In", "In", "In", "In", "P", "P", "P", "P", "P", "In", "In", "In", "In", "In", "In", "P", "P", "P", "P", "P", "Ir", "Ir", "Ir", "Ir", "Si", "Si", "Si", "Si", "Ir", "Ir", "Ir", "Ir", "Si", "Si", "Si", "Si", "Ir", "Ir", "Ir", "Ir", "Si", "Si", "Si", "Si", "Ir", "Ir", "Ir", "Ir", "Si", "Si", "Si", "Si", "Ir", "Ir", "Ir", "Ir", "Si", "Si", "Si", "Si", "Ir", "Ir", "Ir", "Ir", "Si", "Si", "Si", "Si", "Ir", "Ir", "Ir", "Ir", "Si", "Si", "Si", "Si", "Ir", "Ir", "Ir", "Ir", "Si", "Si"], "cartesian_positions_angstrom": [[-2.042, 10.946, -16.259], [0.004, 4.655, -16.25], [-4.379, 4.255, -15.806], [-2.329, 8.189, -15.752], [1.871, 6.297, -15.718], [-0.2, 2.015, -15.664], [-4.769, 8.488, -15.258], [-2.586, 2.166, -15.221], [-3.254, 6.195, -14.871], [3.036, 8.278, -14.781], [-3.484, 10.417, -14.451], [0.549, 8.486, -14.457], [-5.818, 6.404, -14.411], [-1.488, 4.238, -14.38], [-5.886, 3.926, -13.9], [0.387, 5.79, -13.851], [-1.604, 9.266, -13.676], [0.506, 3.206, -13.416], [-3.938, 2.811, -13.347], [-5.818, 8.99, -13.144], [-7.988, 4.414, -13.022], [-1.73, 6.793, -13.008], [-4.588, 7.092, -12.457], [-2.595, 4.338, -12.336], [-4.227, 10.691, -12.202], [0.188, 7.926, -12.135], [0.024, 2.026, -11.589], [-0.102, 10.022, -11.386], [1.891, 6.261, -10.725], [-2.131, 6.318, -10.416], [-6.093, 6.328, -10.364], [-2.404, 10.375, -10.31], [-2.072, 2.118, -10.107], [2.038, 4.286, -8.93], [-6.24, 4.18, -8.92], [2.121, 8.206, -8.899], [-2.208, 8.313, -8.805], [-2.078, 4.286, -8.785], [0.006, 8.327, -7.435], [-4.205, 4.167, -7.367], [-4.292, 8.369, -7.351], [0.02, -0.003, -7.412], [0.029, 4.195, -7.352], [-4.172, 2.062, -5.924], [-4.2, 6.263, -5.897], [-4.168, 10.456, -5.892], [-0.002, 2.08, -5.913], [0.001, 6.282, -5.89], [2.087, 6.262, -4.428], [-2.087, 2.087, -4.428], [-2.087, 6.262, -4.428], [-2.087, 10.436, -4.428], [-6.262, 6.262, -4.428], [2.087, 8.349, -2.952], [-2.087, 4.174, -2.952], [-2.087, 8.349, -2.952], [-6.262, 4.174, -2.952], [2.087, 4.174, -2.952], [-4.174, 8.349, -1.476], [0.0, 0.0, -1.476], [0.0, 4.174, -1.476], [0.0, 8.349, -1.476], [-4.174, 4.174, -1.476], [-4.174, 10.436, 0.0], [0.0, 2.087, 0.0], [0.0, 6.262, 0.0], [-4.174, 2.087, 0.0], [-4.174, 6.262, 0.0], [-2.087, 6.262, 1.476], [-2.087, 10.436, 1.476], [-6.262, 6.262, 1.476], [2.087, 6.262, 1.476], [-2.087, 2.087, 1.476], [-2.087, 8.349, 2.952], [-6.262, 4.174, 2.952], [2.087, 4.174, 2.952], [2.087, 8.349, 2.952], [-2.087, 4.174, 2.952], [0.0, 4.174, 4.428], [0.0, 8.349, 4.428], [-4.174, 4.174, 4.428], [-4.174, 8.349, 4.428], [0.0, 0.0, 4.428], [0.022, 6.244, 5.925], [-4.173, 2.088, 5.885], [-4.111, 6.267, 5.918], [-4.185, 10.435, 5.903], [-0.094, 2.112, 5.916], [-6.278, 6.321, 7.253], [2.1, 6.372, 7.418], [-2.172, 2.041, 7.473], [-2.026, 6.197, 7.463], [-2.077, 10.436, 7.352], [-6.597, 4.266, 8.647], [-6.01, 8.398, 8.762], [-1.686, 8.339, 8.819], [-2.416, 4.095, 8.955], [1.974, 8.353, 9.048], [-3.807, 8.364, 10.068], [-4.686, 4.368, 10.216], [4.077, 8.412, 10.444], [0.043, 8.294, 10.804], [1.296, 4.42, 11.016], [-1.574, 3.583, 11.31], [-3.374, 10.427, 11.478], [-4.262, 6.436, 11.657], [-1.357, 10.99, 12.04], [-0.349, 5.995, 12.141], [0.111, 1.902, 12.39], [-2.555, 5.442, 13.005], [-6.147, 7.325, 13.121], [-4.502, 11.573, 13.136], [0.053, 9.565, 13.169], [1.564, 7.676, 13.445], [-4.767, 5.471, 13.77], [-5.231, 9.46, 13.789], [-3.133, 3.272, 13.77], [0.659, 5.455, 14.345], [-1.352, 1.364, 14.321], [-5.661, 3.342, 14.367], [-3.601, 7.631, 14.502], [-1.741, 9.142, 14.699], [0.44, 2.977, 14.81], [-1.541, 6.474, 15.055], [-7.792, 4.312, 15.141], [-1.718, 3.934, 15.565], [0.364, 8.094, 15.606], [-3.816, 10.164, 15.726], [-5.964, 5.957, 15.758], [2.083, 6.155, 16.15], [-4.169, 4.03, 16.186], [-2.634, 1.803, 16.433], [-4.785, 8.028, 16.494], [3.189, 8.178, 16.996], [-3.007, 6.064, 17.001], [1.122, 4.072, 16.974], [-0.947, 10.299, 16.964], [-7.488, 5.57, 17.535], [-1.165, 7.707, 17.45], [-1.018, 4.968, 17.777], [-3.121, 11.2, 17.807], [-1.224, 2.363, 18.305], [-3.306, 8.602, 18.296], [0.826, 6.621, 18.286], [-5.443, 4.503, 18.309], [-5.79, 8.796, 18.835], [-3.692, 2.527, 18.806], [2.01, 8.624, 19.129], [-4.25, 6.515, 19.123], [-4.611, 10.764, 19.654], [-2.531, 4.549, 19.606], [-6.733, 6.72, 19.638], [-0.467, 8.806, 19.628], [-6.94, 4.066, 20.149], [-0.645, 6.172, 20.144], [-0.531, 3.438, 20.446], [-2.621, 9.67, 20.467], [-0.717, 0.766, 20.964], [-2.788, 7.071, 20.96], [1.353, 5.071, 20.985], [-4.931, 3.002, 20.938], [-5.277, 7.276, 21.494], [0.998, 9.327, 21.471], [2.559, 7.063, 21.817], [-3.752, 4.979, 21.754], [-4.092, 9.25, 22.339], [-1.983, 2.964, 22.277], [-6.248, 5.187, 22.277], [0.054, 7.244, 22.31], [-2.252, 10.908, 22.798], [-0.157, 4.617, 22.813]]}}], "notes_on_the_results": {"notes": ["in cells 1, 3 and 4 the two interfaces together are rich in the semiconductor's anions, as the search could choose among a face's endings and add atoms; a real contact with fewer to draw on could have another barrier", "the search could add or remove atoms at the chemical potentials given, as if from a reservoir, and the interface energy includes what that gained; had the two crystals been their only source, with pure elements left over, the same cells would give 1.64 J/m², or less if those elements reacted in turn", "the learned potential has this contact's own cell up to 5% from r²SCAN's, so its choice of cells, and the strain energy that the interface energy rests on, are less sure"]}, "run_times": ["structure search with the learned potential PET-MAD, 6 runs (124 to 228 atoms): 1,066 to 1,677 s each on 16 vCPUs (AMD EPYC).", "r²SCAN relaxation in our DFT code, 4 runs (171 to 228 atoms): 372 to 997 s each on 16 vCPUs (AMD EPYC, Intel Xeon).", "r²SCAN single point in our DFT code (200 atoms): 958 s on 16 vCPUs (AMD EPYC).", "r²SCAN single point in our DFT code, 3 runs (171 to 228 atoms): 166 to 281 s each on 60 vCPUs (AMD EPYC)."]}